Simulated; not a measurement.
{"material": "amorphous Ti₇₉Al₂₁ oxide", "family": "optical oxide films and glasses", "design": {"base": "Ti", "second": "Al", "second_percent": 21, "third": null, "third_percent": 0, "fourth": null, "fourth_percent": 0}, "nominal_atomic_percent": {"Al": 7.25, "O": 65.46, "Ti": 27.29}, "method": "One cell of this glass, which learned potentials quenched from the melt and DFT then relaxed. One cell's values scatter about the glass's. Springs kept the hot anions from pairing. So fast a quench leaves more disorder than a real glass has, and the composition may really crystallise or unmix. VASP then calculated the cells in r²SCAN+rVV10 at one k-point, without spin. A cell counts as relaxed if no force is over 0.15 eV/Å. A learned potential proposes how the ions follow a strain or a field, and directions in which it slides are pinned. That can leave one cell's modulus a fifth too high. The moduli are Voigt's averages, an upper bound. Neighbours are counted within 1.32 times the cation's usual distance to its three nearest anions, and their means are over the cations. The mean bond length averages each kind of bond's median. The formation energy is from the elements' crystals and molecules, whose runs had their own cutoff and k-meshes, with no correction. The electrons' responses are plain r²SCAN's. The spectrum is of independent electrons on a finer mesh, with the empty bands raised by HSE06's shift. Tauc's line is fitted where α is 30,000 to 200,000 per cm, and no gap is given where it ends well below the cells' lowest transitions. The index is at 633 nm, from ε∞ in a finite field, with that spectrum's dispersion.", "check_against_measurements": {"summary": "Against measurements on dense films and bulk glasses of oxides and oxynitrides, this method's mean error, and its root-mean-square error in a change, were: density 1% low and 5% (45 cases); Young's modulus 18% low and 21% (29 cases); index 1% high and 3% (34 cases); dielectric constant κ 3% low and 37% (76 cases); Tauc gap 13% low and 23% (31 cases, and 1 with no value). Over amorphous materials of all sorts, they were 1% high and 2% for 50 bond lengths, and 1% high and 13% for 53 coordination numbers. No formation energy or thermal conductivity was compared.", "properties": {"density": {"bar": "met", "least_change_taken_as_resolved": "12%"}, "Young's modulus": {"bar": "missed, with an error in a change of 21% (23% among films), against a bar of 11% and 64% for predicting no change", "least_change_taken_as_resolved": "26%"}, "refractive index": {"bar": "missed, with an error in a change of 4.1% among films, against a bar of 3.5% and 19% for predicting no change", "least_change_taken_as_resolved": "7%"}, "dielectric constant κ": {"bar": "missed, with an error in a change of 37% (45% among films), against a bar of 15% and 90% for predicting no change", "least_change_taken_as_resolved": "57%"}, "Tauc gap": {"bar": "missed, with an error in a change of 23%, against a bar of 9% and 39% for predicting no change", "least_change_taken_as_resolved": "26%"}, "mean bond length": {"bar": "missed, with an error in a change of 2.7% among films, against a bar of 2% and 22% for predicting no change", "least_change_taken_as_resolved": "4%"}, "mean coordination number": {"bar": "missed, with an error in a change of 13% (15% among films), against a bar of 10% and 69% for predicting no change", "least_change_taken_as_resolved": "17%"}}}, "atoms_in_the_cell": {"Al": 8, "O": 66, "Ti": 27}, "density_g_per_cm3": 3.769, "youngs_modulus_gpa": 100.375, "mean_coordination": 5.343, "mean_bond_length_angstrom": 1.908, "formation_energy_ev_per_atom": -3.267, "static_dielectric_constant": 27.345, "refractive_index": 2.27, "tauc_gap_ev": 4.105, "bulk_modulus_gpa": 84.755, "shear_modulus_gpa": 38.528, "electronic_dielectric_constant": 4.876, "hse06_gap_between_levels_at_gamma_ev": 4.063, "failures": [], "structure_from_the_learned_potential": {"cubic_cell_side_angstrom": 10.423, "positions_angstrom": {"Al": [[4.468, 2.465, 5.144], [8.645, 9.22, 8.644], [2.982, 0.301, 3.792], [7.433, 0.271, 0.259], [7.808, 1.985, 4.893], [4.385, 0.54, 9.175], [3.81, 4.634, 1.297], [5.131, 5.943, 4.039]], "O": [[6.801, 5.315, 3.973], [4.089, 3.204, 6.736], [7.077, 0.23, 4.801], [1.678, 3.619, 8.935], [7.5, 7.496, 2.167], [9.696, 9.768, 3.282], [3.018, 9.99, 8.322], [6.53, 10.385, 1.901], [9.334, 0.977, 5.338], [2.17, 8.155, 10.396], [4.28, 5.832, 5.542], [6.964, 6.116, 10.26], [8.098, 2.517, 3.106], [0.065, 9.164, 8.549], [5.821, 0.839, 10.183], [9.806, 6.038, 3.643], [10.21, 9.024, 0.708], [4.514, 4.844, 10.12], [6.05, 3.287, 8.723], [1.475, 1.576, 4.336], [7.844, 8.237, 4.598], [2.506, 5.838, 1.041], [2.884, 7.912, 6.653], [4.78, 4.927, 2.677], [8.036, 9.3, 6.986], [4.3, 7.484, 8.877], [5.164, 0.363, 7.583], [7.269, 1.811, 6.716], [5.323, 7.634, 3.855], [4.656, 7.928, 1.246], [3.57, 2.125, 9.313], [7.836, 2.648, 10.328], [1.281, 6.289, 9.051], [8.897, 0.887, 1.134], [1.05, 0.926, 10.093], [2.743, 3.236, 1.262], [4.045, 0.772, 5.291], [7.771, 4.381, 1.54], [3.656, 1.74, 2.909], [3.694, 0.051, 0.418], [0.05, 8.47, 5.592], [3.219, 3.622, 4.502], [1.221, 4.497, 3.039], [5.622, 2.851, 1.48], [10.024, 6.567, 0.831], [8.213, 4.497, 8.731], [5.262, 8.69, 6.35], [6.396, 6.369, 7.399], [9.323, 3.417, 5.209], [1.874, 10.081, 2.354], [3.446, 5.367, 7.858], [9.696, 2.587, 7.859], [1.162, 3.701, 6.225], [10.06, 5.41, 7.346], [1.528, 5.949, 5.453], [1.753, 7.41, 3.192], [4.318, 9.846, 2.796], [10.246, 3.668, 0.094], [0.501, 2.117, 1.921], [8.5, 6.008, 5.782], [1.172, 0.925, 6.959], [6.082, 2.776, 4.494], [7.647, 8.946, 10.204], [2.538, 9.438, 4.903], [8.938, 7.338, 8.881], [8.221, 0.556, 8.977]], "Ti": [[6.785, 4.27, 10.243], [0.064, 10.394, 1.789], [9.026, 2.728, 1.424], [3.129, 9.04, 1.355], [8.169, 6.067, 7.678], [8.156, 7.266, 0.487], [7.912, 2.28, 8.342], [10.14, 5.037, 5.447], [4.25, 3.581, 8.538], [2.042, 2.858, 3.071], [5.795, 8.588, 2.471], [6.557, 3.698, 2.857], [1.292, 0.088, 8.506], [8.108, 6.631, 3.949], [0.952, 6.126, 2.264], [4.661, 6.97, 7.149], [1.469, 2.659, 0.084], [0.356, 2.04, 5.772], [5.011, 0.995, 1.573], [2.81, 4.655, 6.037], [0.429, 7.683, 9.849], [1.654, 7.836, 5.148], [3.067, 6.38, 9.598], [3.697, 9.684, 6.5], [10.376, 4.119, 8.608], [6.571, 10.233, 6.461], [9.08, 9.535, 4.945]]}}, "structure_relaxed_by_dft": {"cubic_cell_side_angstrom": 10.415, "positions_angstrom": {"Al": [[4.51, 2.47, 5.214], [8.631, 9.201, 8.619], [2.972, 0.289, 3.77], [7.44, 0.261, 0.247], [7.839, 2.0, 4.91], [4.39, 0.545, 9.158], [3.723, 4.737, 1.312], [5.116, 5.935, 4.014]], "O": [[6.776, 5.306, 3.965], [4.084, 3.211, 6.774], [7.103, 0.243, 4.793], [1.724, 3.624, 8.923], [7.48, 7.48, 2.16], [9.704, 9.779, 3.289], [3.044, 9.973, 8.307], [6.53, 10.355, 1.884], [9.35, 0.964, 5.377], [2.167, 8.178, 10.3], [4.263, 5.832, 5.515], [6.941, 6.099, 10.264], [8.117, 2.508, 3.115], [0.054, 9.145, 8.538], [5.83, 0.834, 10.162], [9.778, 6.02, 3.629], [10.207, 8.994, 0.714], [4.387, 4.901, 10.112], [6.003, 3.316, 8.764], [1.484, 1.565, 4.354], [7.832, 8.238, 4.581], [2.435, 5.927, 1.061], [2.881, 7.915, 6.649], [4.767, 4.923, 2.65], [8.009, 9.284, 6.969], [4.311, 7.48, 8.852], [5.151, 0.411, 7.552], [7.282, 1.82, 6.72], [5.315, 7.627, 3.854], [4.636, 7.89, 1.233], [3.553, 2.114, 9.36], [7.862, 2.642, 10.306], [1.239, 6.239, 9.06], [8.897, 0.876, 1.133], [1.045, 0.907, 10.096], [2.709, 3.313, 1.275], [4.068, 0.775, 5.246], [7.795, 4.36, 1.552], [3.596, 1.701, 2.819], [3.707, 0.013, 0.396], [0.03, 8.459, 5.608], [3.254, 3.579, 4.513], [1.241, 4.508, 3.079], [5.652, 2.801, 1.499], [9.98, 6.543, 0.823], [8.202, 4.491, 8.715], [5.258, 8.692, 6.342], [6.388, 6.359, 7.376], [9.315, 3.404, 5.22], [1.877, 10.048, 2.338], [3.421, 5.382, 7.822], [9.726, 2.603, 7.867], [1.172, 3.703, 6.212], [10.035, 5.39, 7.324], [1.52, 5.947, 5.456], [1.713, 7.418, 3.227], [4.306, 9.821, 2.782], [10.273, 3.652, 0.091], [0.515, 2.104, 1.932], [8.49, 6.004, 5.758], [1.204, 0.926, 6.991], [6.103, 2.773, 4.51], [7.645, 8.934, 10.182], [2.524, 9.448, 4.91], [8.923, 7.319, 8.863], [8.24, 0.545, 8.963]], "Ti": [[6.835, 4.266, 10.217], [0.071, 10.383, 1.791], [9.042, 2.708, 1.429], [3.115, 9.01, 1.327], [8.167, 6.054, 7.647], [8.148, 7.258, 0.492], [7.956, 2.282, 8.335], [10.14, 5.03, 5.434], [4.202, 3.6, 8.58], [2.063, 2.854, 3.087], [5.77, 8.572, 2.458], [6.559, 3.678, 2.858], [1.31, 0.053, 8.522], [8.08, 6.625, 3.942], [0.907, 6.126, 2.299], [4.662, 6.971, 7.12], [1.5, 2.644, 0.083], [0.377, 2.029, 5.795], [5.012, 0.976, 1.558], [2.813, 4.665, 6.034], [0.406, 7.669, 9.835], [1.644, 7.841, 5.156], [3.049, 6.403, 9.564], [3.691, 9.7, 6.481], [0.012, 4.149, 8.62], [6.553, 10.234, 6.44], [9.068, 9.531, 4.951]]}}, "run_times": ["melt and quench on the learned potential PET-MAD-S 1.6 (with VASP's single points, to correct its pressure), 6 runs (96 to 104 atoms): 3,726 to 5,512 s each on 4 vCPUs (AMD EPYC, Intel Xeon).", "r²SCAN+rVV10 relaxation in VASP, 6 runs (96 to 104 atoms): 433 to 5,343 s each on 16 vCPUs (AMD EPYC, Intel Xeon).", "r²SCAN response to a field in VASP, 4 runs (96 to 101 atoms): 851 to 1,920 s each on 16 vCPUs (AMD EPYC, Intel Xeon).", "r²SCAN+rVV10 force constants in VASP, 4 runs (96 to 101 atoms): 756 to 1,963 s each on 16 vCPUs (AMD EPYC).", "r²SCAN+rVV10 elastic constants in VASP, 6 runs (96 to 104 atoms): 1,155 to 2,435 s each on 16 vCPUs (AMD EPYC, Intel Xeon).", "HSE06 levels in VASP, 4 runs (96 to 101 atoms): 194 to 275 s each on 16 vCPUs (AMD EPYC).", "r²SCAN optical spectrum in VASP, 4 runs (96 to 101 atoms): 435 to 1,121 s each on 16 vCPUs (AMD EPYC, Intel Xeon)."]}